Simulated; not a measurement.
{"formula": "ZrCuIn", "space_group": "Cmcm", "property": "plasma frequency and Fermi velocity", "method": {"name": "r²SCAN", "program": "The DFT code and BoltzTraP2 26.3.1", "known_error": "In our tests on 28 metals, its plasma frequencies missed the measured ones by 13% in the median and were mostly too high, most of all in the magnets Fe and FeSn, at 1.7 and 2.6 times the measured."}, "notes": ["BoltzTraP2 interpolated the bands from 335 irreducible k-points. The sums over the Fermi surface are at 300 K, without spin–orbit coupling. The plasma frequency is Drude's, unscreened. All electrons are taken to have one mean free path λ, which isn't calculated. Correlations that make electrons heavier are left out."], "structure": {"cell": {"a": 4.426, "b": 11.167, "c": 4.427}, "sites": [["Zr", "4c", 0, 0.1054, 0.25], ["Cu", "4c", 0, 0.752, 0.25], ["In", "4c", 0, 0.4008, 0.25]], "relaxed_in": "r²SCAN", "starting_structure": "a calculated one from the Alexandria database"}, "values": {"plasma_frequency_eV": 3.34, "rms_fermi_velocity_1e5_m_per_s": 4.05, "resistivity_times_mean_free_path_1e-16_ohm_m2": 20.2, "lowest_plasma_frequency_eV": 2.9, "highest_plasma_frequency_eV": 3.55, "resistivity_times_mean_free_path_along_best_axis_1e-16_ohm_m2": 16.9, "resistivity_times_mean_free_path_along_worst_axis_1e-16_ohm_m2": 27.4}, "ground_state": {"method": "r²SCAN", "program": "dft", "energy_above_hull_meV_per_atom": 29, "magnetic_order": "none"}, "notes_on_the_results": {"notes": ["The plasma frequency is 3.55 eV along c, 3.53 along a and 2.90 along b, with a root mean square of 3.34. On their own k-mesh, these sums have 0.48 states per eV and atom at the Fermi level.", "The resistivity times λ is 16.9 × 10⁻¹⁶ Ω m² along c, 19.1 along a and 27.4 along b, with a harmonic mean of 20.2.", "The remaining notes are on the crystal's structure and ground state.", "Another structure of this formula, one built by analogy with a form of ZrAuIn, in space group F-43m, lies 23 meV per atom below the crystal."]}, "run_times": {"this_property": ["r²SCAN single point with band energies (6 atoms, 420 k-points, bands at 136 k-points): 17 s on 4 vCPUs (AMD EPYC).", "r²SCAN single point with band energies, 2 runs (6 atoms, 420 k-points): 7 s (bands at 335 k-points) and 10 s (bands at 320 k-points) on 16 vCPUs (AMD EPYC).", "BoltzTraP2, band interpolation and Boltzmann transport, 2 runs (6 atoms, 4 bands): 4 s (136 irreducible k-points) and 5 s (335 irreducible k-points) on 4 vCPUs (AMD EPYC).", "Together these used 6.3 vCPU-minutes."]}}